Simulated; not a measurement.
{"formula": "K3TlMn2Cl9", "space_group": "P-3m1", "property": "Bader charges", "method": {"name": "r²SCAN+U+rVV10 (U = 1.7 eV on Mn), with Bader's analysis of the density", "program": "our DFT code", "known_error": "In our tests on over 100 crystals, our DFT code's and VASP's mean charges of an element differed by 0.01 e in the median, and by about 0.3 e at most, in perchlorates, where our DFT code's match a calculation with all the electrons."}, "notes": ["Sites are numbered by element in the order of the structure's list, and are given only where an element's atoms differ by 0.05 e or more.", "A Bader charge is not an oxidation state: in a salt it's usually smaller, and in an alloy it also counts how the atoms share the space.", "Our own script averages the atoms' charges, and gives any maximum of the density on a bond between two like atoms of a non-metal or metalloid to those atoms.", "Electrons between the atoms, as in an electride, count as an atom's unless the density has a maximum there.", "The values leave out spin–orbit coupling.", "The remaining notes are on the crystal's structure and ground state.", "r²SCAN+U+rVV10 can choose the wrong magnetic order, or give one to a crystal that really has none."], "caution": "The crystal's structure or ground state is in some doubt; see the notes after the results.", "structure": {"cell": {"a": 7.18, "c": 9.203}, "sites": [["K", "1a", 0, 0, 0], ["K", "2d", "1/3", "2/3", 0.2928], ["Tl", "1b", 0, 0, 0.5], ["Mn", "2d", "1/3", "2/3", 0.8426], ["Cl", "3e", 0.5, 0, 0], ["Cl", "6i", 0.1717, 0.8283, 0.6915]], "relaxed_in": "r²SCAN+U+rVV10 (U = 1.7 eV on Mn)", "starting_structure": "a calculated one from the Alexandria database"}, "values": {"mean_charges_e": {"K": 0.9, "Tl": 1.0, "Mn": 1.47, "Cl": -0.74}, "charges_of_unlike_sites_e": {"Cl1": -0.78, "Cl2": -0.72}, "mean_basin_volumes_Å3": {"K": 24.1, "Tl": 22.6, "Mn": 10.6, "Cl": 32.3}}, "ground_state": {"method": "r²SCAN+U+rVV10", "program": "our DFT code", "energy_above_hull_meV_per_atom": 79, "magnetic_order": "antiferromagnetic"}, "notes_on_the_results": {"notes": ["The remaining notes are on the crystal's structure and ground state.", "The crystal's relaxation moved far from the starting structure.", "The crystal comes out as a metal with its U, which suits insulators: a U favours moments, and an order of charges or orbitals that would open a gap can be missed."]}, "run_times": {"this_property": ["Our DFT code, r²SCAN+U+rVV10 single point with Bader charges (30 atoms, 144 k-points, spin-polarised): 84 s on 16 vCPUs (Intel Xeon)."]}}